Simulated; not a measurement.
{"material": "amorphous Sb₃₀Si₁₅Se₅₅", "family": "infrared chalcogenide glasses", "design": {"base": "Se", "second": "Si", "second_percent": 15, "third": "Sb", "third_percent": 30, "fourth": null, "fourth_percent": 0}, "nominal_atomic_percent": {"Sb": 30.0, "Se": 55.0, "Si": 15.0}, "method": "One cell of this glass, which learned potentials quenched from the melt and DFT then relaxed. One cell's values scatter about the glass's. The melts were cooled under a load, which was chosen to bring six trial glasses near their measured densities. So fast a quench leaves more disorder than a real glass has, and the composition may really crystallise or unmix. VASP then calculated the cells in r²SCAN+rVV10 at one k-point, without spin. A cell counts as relaxed if no force is over 0.15 eV/Å. A learned potential proposes how the ions follow a strain or a field, and directions in which it slides are pinned. That can leave one cell's modulus a fifth too high. The moduli are Voigt's averages, an upper bound. Neighbours are counted within 0.4 Å of the sum of their covalent radii but not across four-membered rings, and their means are over the atoms. The mean bond length averages each kind of bond's median. The formation energy is from the elements' crystals and molecules, whose runs had their own cutoff and k-meshes, with no correction. The electrons' responses are plain r²SCAN's. The spectrum is of independent electrons on a finer mesh, with the empty bands raised by HSE06's shift. Tauc's line is fitted where α is 100,000 to 400,000 per cm. The index is at 1550 nm, from that spectrum alone. The index leaves out the defects' absorption, below the Tauc gap or under 0.25 eV in r²SCAN. A nearly gapless cell's index can be a fifth from the others'.", "check_against_measurements": {"summary": "Against measurements on chalcogenide films and glasses, this method's mean error, and its root-mean-square error in a change, were: density 3% low and 4% (32 cases, and 1 with no value); Young's modulus 14% low and 20% (32 cases); index 7% high and 11% (18 cases); dielectric constant κ 4% high and 24% (8 cases, and 2 with no value); Tauc gap 22% low and 29% (27 cases). Over amorphous materials of all sorts, they were 1% high and 2% for 50 bond lengths, and 1% high and 13% for 53 coordination numbers. Between like materials the Tauc gap did no better than predicting no change. There were too few cases to judge dielectric constant κ. No formation energy or thermal conductivity was compared.", "properties": {"density": {"bar": "met", "least_change_taken_as_resolved": "10%"}, "Young's modulus": {"bar": "missed, with an error in a change of 20%, against a bar of 13% and 44% for predicting no change", "least_change_taken_as_resolved": "22%"}, "refractive index": {"bar": "missed, with an error in a change of 11%, against a bar of 3.5% and 22% for predicting no change", "least_change_taken_as_resolved": "13%"}, "mean bond length": {"bar": "missed, with an error in a change of 2.7% among films, against a bar of 2% and 22% for predicting no change", "least_change_taken_as_resolved": "4%"}, "mean coordination number": {"bar": "missed, with an error in a change of 13% (15% among films), against a bar of 10% and 69% for predicting no change", "least_change_taken_as_resolved": "17%"}}, "failed": {"Tauc gap, between like materials": "an error in a change of 29%, against a bar of 9% and 24% for predicting no change"}}, "atoms_in_the_cell": {"Sb": 30, "Se": 55, "Si": 15}, "density_g_per_cm3": 4.471, "youngs_modulus_gpa": 19.833, "mean_coordination": 2.66, "mean_bond_length_angstrom": 2.528, "formation_energy_ev_per_atom": -0.239, "static_dielectric_constant": 13.816, "refractive_index": 2.996, "tauc_gap_ev": 1.275, "bulk_modulus_gpa": 15.782, "shear_modulus_gpa": 7.684, "electronic_dielectric_constant": 8.793, "hse06_gap_between_levels_at_gamma_ev": 0.949, "failures": [], "structure_from_the_learned_potential": {"cubic_cell_side_angstrom": 14.448, "positions_angstrom": {"Sb": [[0.939, 1.891, 8.389], [9.6, 5.159, 3.097], [7.407, 4.354, 4.837], [7.402, 1.005, 8.787], [7.708, 11.499, 10.345], [9.689, 12.899, 12.908], [0.379, 5.538, 3.438], [11.622, 3.237, 4.108], [9.747, 3.575, 6.279], [7.306, 7.306, 6.118], [10.986, 5.914, 7.392], [4.161, 6.862, 6.142], [7.598, 9.488, 8.143], [5.6, 6.413, 2.558], [13.778, 13.179, 11.011], [0.002, 9.085, 2.33], [5.056, 8.483, 9.134], [6.894, 13.566, 12.365], [6.908, 1.758, 3.334], [0.577, 6.755, 10.526], [11.508, 6.133, 11.96], [10.018, 7.263, 5.025], [9.897, 1.146, 0.635], [4.545, 5.487, 0.032], [8.3, 5.799, 8.417], [1.093, 10.164, 8.193], [2.435, 3.528, 0.555], [10.477, 9.608, 3.207], [8.973, 13.023, 8.291], [13.383, 8.966, 6.652]], "Se": [[13.328, 4.848, 5.42], [9.607, 12.216, 1.017], [1.088, 14.238, 0.418], [3.24, 5.109, 11.165], [6.402, 3.703, 0.558], [13.532, 10.978, 14.05], [6.794, 0.172, 0.656], [12.492, 2.036, 0.857], [13.695, 4.996, 13.041], [6.288, 10.821, 14.403], [1.799, 10.975, 2.136], [1.026, 7.889, 4.433], [6.417, 11.303, 6.638], [2.86, 10.403, 6.219], [9.936, 3.667, 14.047], [8.219, 8.565, 2.341], [3.237, 13.521, 4.059], [4.569, 8.826, 2.768], [5.073, 5.005, 7.757], [12.947, 13.02, 2.438], [0.548, 2.265, 10.979], [11.014, 13.886, 9.758], [13.207, 10.648, 10.678], [6.619, 0.257, 5.497], [13.303, 10.842, 4.832], [6.594, 11.912, 3.243], [8.961, 7.613, 10.258], [3.895, 5.264, 4.121], [12.833, 2.227, 7.954], [7.933, 1.255, 11.33], [3.835, 1.978, 2.073], [12.624, 6.18, 2.159], [3.954, 2.189, 9.533], [1.143, 7.413, 0.649], [11.42, 10.464, 7.82], [1.343, 4.486, 7.912], [4.201, 10.868, 9.712], [12.576, 7.462, 9.984], [3.919, 13.732, 7.821], [11.91, 8.044, 13.681], [1.74, 8.714, 11.953], [1.732, 12.385, 11.824], [9.475, 1.194, 3.223], [3.554, 1.95, 13.207], [9.65, 10.583, 11.759], [9.606, 2.365, 8.576], [11.652, 13.968, 5.962], [5.537, 8.133, 11.671], [14.405, 13.386, 8.46], [0.3, 1.684, 3.669], [7.147, 4.546, 11.421], [1.634, 7.609, 8.294], [8.163, 6.867, 13.821], [9.553, 11.453, 4.731], [3.304, 2.173, 5.713]], "Si": [[7.919, 4.586, 13.592], [7.37, 6.809, 11.689], [4.344, 11.501, 7.538], [12.406, 14.445, 8.046], [0.229, 12.246, 1.116], [0.458, 10.542, 12.174], [4.341, 0.142, 5.751], [2.713, 2.842, 11.353], [7.336, 12.485, 1.165], [11.475, 11.663, 5.933], [13.894, 0.546, 1.82], [2.527, 1.222, 3.763], [6.41, 9.96, 2.103], [3.322, 4.34, 8.989], [13.504, 6.658, 0.112]]}}, "structure_relaxed_by_dft": {"cubic_cell_side_angstrom": 14.622, "positions_angstrom": {"Sb": [[0.908, 1.886, 8.393], [9.601, 5.19, 3.27], [7.497, 4.241, 5.088], [7.515, 1.059, 8.896], [7.854, 11.601, 10.349], [9.96, 12.965, 12.936], [0.334, 5.558, 3.453], [11.759, 3.314, 4.113], [9.961, 3.578, 6.382], [7.081, 7.502, 6.039], [11.081, 6.036, 7.355], [4.1, 6.838, 6.41], [7.672, 9.561, 8.063], [5.72, 6.512, 2.628], [13.859, 13.486, 10.983], [0.025, 9.095, 2.255], [5.098, 8.687, 9.192], [7.17, 13.625, 12.4], [7.005, 1.796, 3.443], [0.688, 7.323, 11.309], [11.648, 6.252, 12.063], [9.98, 7.435, 5.068], [9.893, 1.052, 0.658], [4.556, 5.579, 0.118], [8.312, 5.915, 8.213], [1.246, 10.251, 8.497], [2.374, 3.703, 0.655], [10.845, 9.537, 3.135], [9.026, 13.227, 8.253], [13.688, 9.088, 6.882]], "Se": [[13.434, 4.946, 5.456], [9.869, 12.42, 0.908], [1.115, 14.399, 0.662], [2.888, 5.067, 11.352], [6.365, 3.736, 0.493], [13.683, 11.322, 14.214], [7.048, 0.215, 0.634], [12.623, 1.988, 1.053], [13.62, 4.884, 13.235], [6.509, 11.012, 14.595], [1.776, 11.023, 2.13], [1.065, 7.931, 4.352], [6.508, 11.548, 6.711], [2.991, 10.387, 6.485], [9.887, 3.596, 14.226], [8.519, 8.653, 2.225], [3.37, 13.739, 3.994], [4.848, 8.996, 2.756], [5.049, 5.125, 8.171], [13.12, 13.141, 2.617], [0.304, 2.166, 10.977], [11.09, 14.061, 9.666], [13.478, 10.878, 10.873], [6.707, 0.237, 5.571], [13.688, 10.875, 4.959], [6.921, 12.078, 3.237], [8.92, 7.618, 10.203], [4.02, 5.383, 4.237], [12.991, 2.176, 7.786], [8.056, 1.251, 11.442], [3.805, 2.142, 2.137], [12.747, 6.18, 2.178], [3.803, 2.175, 9.796], [1.1, 7.328, 0.531], [11.712, 10.593, 7.908], [1.311, 4.462, 7.932], [4.387, 11.122, 9.868], [12.918, 7.468, 10.172], [3.879, 13.894, 7.813], [12.12, 8.098, 13.86], [2.035, 9.426, 12.374], [1.632, 12.987, 11.931], [9.562, 1.243, 3.274], [3.209, 1.997, 13.458], [9.798, 10.654, 11.791], [9.721, 2.452, 8.699], [11.813, 13.999, 5.899], [5.55, 8.165, 11.711], [14.514, 13.509, 8.439], [0.321, 1.65, 3.865], [7.127, 4.53, 11.484], [1.734, 7.715, 8.962], [8.185, 6.857, 13.846], [9.892, 11.37, 4.685], [3.39, 2.159, 5.771]], "Si": [[7.911, 4.563, 13.666], [7.376, 6.808, 11.699], [4.459, 11.683, 7.665], [12.545, 14.568, 7.964], [0.191, 12.401, 1.248], [0.531, 11.053, 12.405], [4.425, 0.119, 5.764], [2.42, 2.798, 11.526], [7.595, 12.685, 1.135], [11.773, 11.682, 5.932], [14.042, 0.53, 2.015], [2.561, 1.253, 3.821], [6.728, 10.108, 2.101], [3.198, 4.33, 9.167], [13.599, 6.591, 0.099]]}}, "run_times": ["melt and quench on a learned NEP in LAMMPS, and an anneal on PET-MAD-S 1.6, 6 runs (100 atoms): 1,060 to 1,101 s each on 4 vCPUs (AMD EPYC).", "r²SCAN+rVV10 relaxation in VASP, 6 runs (100 atoms): 448 to 1,162 s each on 16 vCPUs (AMD EPYC, Intel Xeon).", "r²SCAN response to a field in VASP, 4 runs (100 atoms): 1,586 to 3,000 s each on 16 vCPUs (AMD EPYC, Intel Xeon).", "r²SCAN+rVV10 force constants in VASP, 4 runs (100 atoms): 415 to 773 s each on 16 vCPUs (AMD EPYC, Intel Xeon).", "r²SCAN+rVV10 elastic constants in VASP, 6 runs (100 atoms): 534 to 988 s each on 16 vCPUs (AMD EPYC, Intel Xeon).", "HSE06 levels in VASP, 4 runs (100 atoms): 116 to 187 s each on 16 vCPUs (AMD EPYC, Intel Xeon).", "r²SCAN optical spectrum in VASP, 4 runs (100 atoms): 555 to 697 s each on 16 vCPUs (AMD EPYC)."]}